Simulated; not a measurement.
{"formula": "YPO4", "space_group": "I4_1/amd", "property": "the optical frequencies, with the atoms that move in each", "method": {"name": "lattice dynamics at Γ, starting from the crystal as relaxed in r²SCAN+D4", "program": "our DFT code", "run_in": "r²SCAN+D4", "as_run": ["Our DFT code calculated the vibrations at Γ from displacements in r²SCAN+D4, for the relaxed crystal."], "in_general": "The harmonic frequencies at the zone centre of the primitive cell are calculated in the ground state's own method and magnetic order, for a metal or an insulator. They leave out the longitudinal shift, anharmonicity and the rest of the zone, so they can't show that a crystal is stable. Against 15 or more crystals' measurements, r²SCAN's and HSE06's highest frequency was typically 2 or 3% off, more if soft. Our DFT code gives the force constants, or VASP the forces on displaced atoms, from which our own scripts take them. The scripts impose the crystal's symmetry and the acoustic sum rule, and find the modes."}, "notes": ["Our DFT code calculated the vibrations at Γ from displacements in r²SCAN+D4, for the relaxed crystal."], "values": {"lowest_optical_vibration_at_Γ_in_cm⁻¹": 112, "highest_vibration_at_Γ_without_the_longitudinal_shift_in_cm⁻¹": 1063}, "structure": {"origin_choice": 2, "cell": {"a": 6.882, "c": 6.017}, "sites": [["Y", "4a", 0, 0.75, 0.125], ["P", "4b", 0, 0.25, 0.375], ["O", "16h", 0, 0.075, 0.2156]], "relaxed_in": "r²SCAN+D4", "starting_structure": "a measured one from the Crystallography Open Database"}, "notes_on_the_results": {"notes": ["Optical vibrations at Γ in cm⁻¹, each with the element that has the largest share of its kinetic energy: 112 (100% O), 153 (×2, 53% O), 184 (83% Y), 207 (×2, 58% Y), 225 (×2, 47% Y), 230 (100% O), 300 (×2, 68% O), 302 (49% Y), 313 (60% O), 326 (100% O), 338 (×2, 93% O), 413 (100% O), 482 (100% O), 514 (×2, 71% O), 553 (100% O), 574 (×2, 77% O), 632 (65% O), 653 (71% O), 987 (100% O), 993 (×2, 59% O), 1000 (100% O), 1024 (×2, 59% O), 1062 (60% O), 1063 (55% O). In a polar crystal these are the transverse frequencies.", "Each element's frequency in cm⁻¹, if one of its atoms moved in every primitive cell, all in step, with the other atoms held, as a root mean square over sites and directions: Y 209, P 737 and O 597. The root mean square of all the frequencies at Γ, with the three acoustic ones as zero, is 579 cm⁻¹."]}, "run_times": {"this_calculation": ["Our DFT code, r²SCAN+D4 finite-difference Γ-point phonons with their ground state (12 atoms, 4×4×4 k-mesh): 20 s on 16 vCPUs (Intel Xeon)."]}}